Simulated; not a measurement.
{"formula": "Hf4Co3Cu", "space_group": "Pmm2", "property": "magnetic ground state among collinear orders", "method": {"name": "r²SCAN", "program": "dft", "known_error": "On metals of V to Ni other than oxides and halides in our tests, it told rightly whether a magnet has a net moment or is an antiferromagnet in 82 of 96, made strong magnets' net moments 14% too large on average, and gave moments to 13 of 22 that have no magnetic order. Its competing phases and elements may have used any of our builds. Put on one zero, their energies agreed within 0.13 meV per atom in nine of ten, but about one magnetic run in fifty ended in another state."}, "notes": ["The moments are spins alone, and a site's is that within a sphere whose radius is about 0.4 of its atom's shortest bond.", "A label such as Hf2 counts that element's sites, in the structure's order.", "The values with spin–orbit coupling rest on a further run, with no atom moved and the spins started along c. All the others leave it out.", "r²SCAN puts the magnetic metals Cr, Fe and Co too low in energy beside many of their compounds, so one that has been made can seem unstable, most of all where that element is among its competing phases.", "Plain r²SCAN's moments in the antiferromagnetic metals that we tested were about right where the measured ones are large, but 1 to 2 μB too high where those are about 2 μB or less. Plain r²SCAN also gives moments, small or large, to many metals that have no magnetic order."], "caution": "Some of these results are doubtful; see the notes after them.", "values": {"magnetic_order": "antiferromagnetic", "kind_of_order_is_decided_in_this_method": true, "net_moment_μB_per_formula_unit": 0.0, "site_moments_μB": {"Hf2": [0.08, -0.08], "Hf3": [0.04, -0.04], "Hf4": [0.06, -0.06], "Co1": [0.75, -0.75], "Co2": [0.78, -0.78], "Co3": [0.89, -0.89]}, "with_spin_orbit": {"sizes_of_spin_moments_μB": {"Co": {"from": 0.74, "to": 0.88}}}, "without_it_on_the_same_k_points": {"sizes_of_spin_moments_μB": {"Co": {"from": 0.75, "to": 0.89}}}, "list_of_orders": [{"order": "the ground state's order (spins opposed in all of the Co1–Co2 pairs at 2.69 Å, all of the Co2–Co3 pairs at 4.17 Å and all of the Co1–Co3 pairs at 5.01 Å)", "energy_meV_per_magnetic_atom": -19.0}, {"order": "spins opposed in half of the Co1–Co2 pairs at 2.69 Å, half of the Co2–Co3 pairs at 4.17 Å and all of the Co1–Co3 pairs at 5.01 Å", "energy_meV_per_magnetic_atom": -15.5}, {"order": "spins opposed in none of the Co1–Co2 pairs at 2.69 Å, all of the Co2–Co3 pairs at 4.17 Å and all of the Co1–Co3 pairs at 5.01 Å", "energy_meV_per_magnetic_atom": -15.1}, {"order": "parallel spins (0.6 μB on Co)", "energy_meV_per_magnetic_atom": 0}]}, "structure": {"cell": {"a": 3.171, "b": 4.181, "c": 9.679}, "sites": [["Hf", "1a", 0, 0, 0], ["Hf", "1b", 0, 0.5, 0.294], ["Hf", "1c", 0.5, 0, 0.5052], ["Hf", "1d", 0.5, 0.5, 0.7771], ["Co", "1a", 0, 0, 0.7332], ["Co", "1b", 0, 0.5, 0.5581], ["Co", "1c", 0.5, 0, 0.2238], ["Cu", "1d", 0.5, 0.5, 0.0651]], "relaxed_in": "r²SCAN", "starting_structure": "a calculated one from the Alexandria database"}, "ground_state": {"method": "r²SCAN", "program": "dft", "energy_above_hull_meV_per_atom": 97}, "notes_on_the_results": {"notes": ["By their coarse meshes of k-points, the list's energies can be several meV off.", "Spins are opposed in all of the Co1–Co2 pairs at 2.69 Å and in none of the Co1–Co1 pairs at 3.17 Å. The spins form alternating (001) layers, 1.7 to 4.7 Å apart.", "This is the lowest state found from 16 collinear starts. The list's distances and energies, per Co, are from rougher runs with fewer k-points, on the structure relaxed from parallel spins. With the two compared states relaxed and with the full k-points, this state lies 19.2 meV per Co below parallel spins. The list leaves out further states, from −14.6 up."]}}